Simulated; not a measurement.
{"formula": "PrIr3B2", "space_group": "P6/mmm", "property": "electric field gradients and quadrupole couplings", "method": {"name": "r²SCAN", "program": "our DFT code", "known_error": "These runs use's own PAW data, which differ from the ground state's."}, "notes": ["The gradients are for atoms at rest. Vzz is the tensor's principal value of largest size. A coupling is the size of eQVzz/h, for the isotope's tabulated quadrupole moment Q (Stone, IAEA, INDC(NDS)-0833, 2021).", "Spin–orbit coupling is left out, which can move the gradients at and beside Ir. In our tests it moved some heavy elements' by next to nothing, and Bi's in Bi₂Se₃ by over half.", "In our tests on five metals of lanthanides with 4f in the core, each relaxed in both codes, our DFT code's and VASP's gradients at atoms other than the lanthanide and Pt differed by up to a quarter, and small ones and their asymmetries by more.", "Any hyperfine field from the 4f moments of Pr is left out.", "The remaining notes are on the crystal's structure and ground state.", "Pr is calculated as trivalent, with its 4f electrons held in the core, so their moment and levels are left out. Its PAW file is pslibrary's, regenerated with an added f projector that was set by agreement with VASP.", "The ground state's values with spin–orbit coupling are our DFT code's without it, plus the changes that VASP finds in r²SCAN, since our DFT code can't add it with our PAW files that hold 4f electrons in the core."], "caution": "Some of these results are doubtful; see the notes after them.", "structure": {"cell": {"a": 5.553, "c": 3.099}, "sites": [["Pr", "1a", 0, 0, 0], ["Ir", "3g", 0.5, 0, 0.5], ["B", "2c", "1/3", "2/3", 0]], "relaxed_in": "r²SCAN", "starting_structure": "a measured one from the Crystallography Open Database"}, "values": {"sites": {"Pr": {"Vzz_1e21_V_per_m2": null}, "Ir": {"Vzz_1e21_V_per_m2": 11.1, "asymmetry": 0.41, "Vzz_axis": "along c", "isotope": "191Ir", "quadrupole_coupling_size_MHz": 218, "highest_NQR_line_MHz": 112}, "B": {"Vzz_1e21_V_per_m2": -0.13, "asymmetry": 0.0, "isotope": "11B", "quadrupole_coupling_size_MHz": 0.131, "highest_NQR_line_MHz": 0.066}}}, "ground_state": {"method": "r²SCAN", "program": "our DFT code", "energy_above_hull_meV_per_atom": 39, "magnetic_order_without_4f_moments": "none"}, "notes_on_the_results": {"notes": ["In 10²¹ V/m², Vzz comes out as +32.8 (asymmetry 0.00) at Pr. That isn't given as a value, since the 4f electrons are frozen as a round shell, which leaves out their own gradient.", "By Löwdin's projections in our DFT code, Ir's d orbitals hold 7.86 electrons, and dxy + dx²−y² − (dxz + dyz)/2 − dz² is +0.08, with z along the axis of Vzz. These counts move charge from anions to cations, so they compare only between sites with like neighbours, and to about 0.03 electron. A positive imbalance makes Vzz more positive, but uneven p orbitals, which aren't counted, often outweigh it.", "The gradient at Ir is less sure than the known error says.", "At B, a coarser mesh of k-points may change the gradient by up to a quarter, or by 0.04 × 10²¹ V/m² where it is small."]}, "run_times": {"this_property": ["Our DFT code, r²SCAN single point with electric field gradients (6 atoms, 5,850 k-points): 36 s on 4 vCPUs (Intel Xeon).", "Our DFT code, r²SCAN single point with electric field gradients on a coarser k-mesh as a check (6 atoms, 3,024 k-points): 18 s on 4 vCPUs (Intel Xeon).", "Our DFT code, r²SCAN single point (6 atoms, 1,296 k-points): 9 s on 4 vCPUs (AMD EPYC).", "Together these used 4.2 vCPU-minutes."]}}